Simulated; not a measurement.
{"formula": "Cs2ZnGe3S8", "space_group": "P2_1/c", "property": "relaxed structure and ground state", "method": {"name": "PBE0", "program": "dft", "in_general": "The crystal is relaxed with density functional theory in a plane-wave PAW code, using PBE0, a hybrid functional with a quarter of exact exchange, with spin. DFT starts from a learned potential's guess (PET-MAD or PET-OMat) where that lies near the starting structure, and from the starting structure too where the guess goes far. A few collinear magnetic orders are tried wherever a moment survives, and the relaxation keeps the starting symmetry unless such an order lowers it. All this is at 0 K, for perfectly ordered crystals, without zero-point energy, spin–orbit coupling, a Hubbard U or long-range dispersion forces. Here r²SCAN relaxes each crystal first and searches its magnetic orders. PBE0 then relaxes it again on a coarser k-mesh, and its energy is corrected to the usual mesh by the change that r²SCAN shows between the two. In HSE06, where we tested it, that leaves an error of about 2 meV per atom in an insulator, and up to 20 in a metal. Where both functionals give a crystal no moments and a gap of over 0.15 eV, and r²SCAN shows that the coarser mesh displaces its structure, that is corrected in the same way.", "caveats": ["PBE0 is meant for wide gaps. In our tests, those that it put under 5 eV were 0.5 eV too wide on average, though ZnO's and AgCl's were a little too narrow."]}, "values": {"volume_Å3_per_atom": 30.21, "density_g_per_cm3": 3.16, "formation_energy_eV_per_atom": -0.837, "band_gap_eV": 4.14, "least_direct_gap_eV": 4.14, "magnetic_order": "none"}, "structure": {"cell": {"a": 7.337, "b": 17.067, "c": 15.757, "beta": 120.97}, "sites": [["Cs", "4e", 0.1544, 0.0629, 0.3927], ["Cs", "4e", 0.2471, 0.651, 0.4588], ["Zn", "4e", 0.2069, 0.1446, 0.7367], ["Ge", "4e", 0.3084, 0.6479, 0.7756], ["Ge", "4e", 0.4697, 0.0216, 0.2063], ["Ge", "4e", 0.4876, 0.6856, 0.2119], ["S", "4e", 0.1665, 0.6457, 0.8681], ["S", "4e", 0.1783, 0.5467, 0.6663], ["S", "4e", 0.1871, 0.7468, 0.1731], ["S", "4e", 0.3174, 0.0295, 0.835], ["S", "4e", 0.3185, 0.2421, 0.3364], ["S", "4e", 0.3488, 0.1386, 0.1324], ["S", "4e", 0.3768, 0.5674, 0.1376], ["S", "4e", 0.3465, 0.1471, 0.6319]], "relaxed_in": "PBE0", "starting_structure": "a calculated one from the Open Quantum Materials Database", "before_relaxation": {"space_group": "P2_1/c", "cell": {"a": 7.311, "b": 17.079, "c": 14.728, "beta": 116.02}, "sites": [["Cs", "4e", 0.1329, 0.0613, 0.3893], ["Cs", "4e", 0.2206, 0.6509, 0.4546], ["Zn", "4e", 0.2406, 0.1464, 0.743], ["Ge", "4e", 0.2767, 0.6491, 0.7772], ["Ge", "4e", 0.4628, 0.0204, 0.2021], ["Ge", "4e", 0.4766, 0.6847, 0.2061], ["S", "4e", 0.1095, 0.6475, 0.8701], ["S", "4e", 0.1696, 0.5441, 0.6673], ["S", "4e", 0.1764, 0.7418, 0.175], ["S", "4e", 0.3317, 0.0344, 0.8494], ["S", "4e", 0.3411, 0.2457, 0.3546], ["S", "4e", 0.3617, 0.1408, 0.1315], ["S", "4e", 0.3883, 0.5632, 0.1346], ["S", "4e", 0.3928, 0.149, 0.6312]]}}, "notes_on_the_results": {"notes": ["Relaxed Cs₂ZnGe₃S₈: space group P2_1/c, 56 atoms in the primitive cell, 30.21 Å³ per atom, 3.16 g/cm³", "Neighbours: Cs1 has 9 S at 3.56 to 4.11 Å [1 more S at 4.66 Å]. Cs2 has 9 S at 3.65 to 4.32 Å [2 more S at 4.59 to 4.63 Å]. Zn has 4 S (1 at 2.35, 2 at 2.36 and 1 at 2.37 Å) [ZnS₄ tetrahedron]. Ge1, Ge2 and Ge3 have 4 S at 2.16 to 2.27 Å [GeS₄ tetrahedron, angles 95 to 118°]. S1 and S5 have 1 Ge at 2.16 to 2.18 Å, 1 Zn at 2.36 Å (Ge–S–Zn 101 to 108°) and 2 Cs at 3.56 to 3.68 Å. S2 and S7 have 2 Ge at 2.22 to 2.27 Å (84 to 102° apart) and 3 Cs at 3.68 to 4.32 Å. S3 and S6 have 2 Ge at 2.22 to 2.27 Å (85 to 102° apart) and 2 Cs at 3.81 to 4.02 Å. S4 has 1 Ge at 2.16 Å, 1 Zn at 2.37 Å (Ge–S–Zn 101°) and 3 Cs (1 at 3.79 and 2 at 3.82 Å). S8 has 1 Ge at 2.18 Å, 1 Zn at 2.35 Å (Ge–S–Zn 108°) and 1 Cs at 3.58 Å. The shortest Ge–Ge distance is 3.03 Å and Zn–Ge 3.49 Å.", "DFT ends in this structure both from the starting structure and from a learned potential's guess. Those two relaxations were in r²SCAN, from whose result PBE0 went on.", "Formation energy: −0.837 eV per atom, from bcc Cs (space group Im-3m), hcp Zn (space group P6_3/mmc), Ge (space group Fd-3m) and orthorhombic S₈ (space group Fddd).", "Magnetism: no moments.", "r²SCAN had relaxed the crystal to 28.80 Å³ per atom.", "Band gap (PBE0): 4.14 eV, direct, at Γ. On this structure r²SCAN's gap is 2.62 eV, and direct. PBE0 is meant for wide gaps. In our tests, those that it put under 5 eV were 0.5 eV too wide on average, though ZnO's and AgCl's were a little too narrow."]}, "run_times": {"this_calculation": ["The learned potential PET-MAD, first guess at the structure, which DFT may not use (56 atoms): 15 s on 4 vCPUs (Intel Xeon).", "r²SCAN single point, 4 runs (56 atoms): from 36 s (36 k-points) to 4.5 min (8 k-points, spin-polarised) on 16 vCPUs (Intel Xeon), summing to 10 min.", "r²SCAN single point (56 atoms, 4 k-points): 96 s on 4 vCPUs (Intel Xeon).", "r²SCAN relaxation, 3 runs (56 atoms): from 14 s (6 k-points, 2 steps) to 55 s (8 k-points, 7 steps) on 16 vCPUs, summing to 1.8 min.", "PBE0 relaxation (56 atoms, 4 k-points, 7 steps): 3.1 min on 32 vCPUs (AMD EPYC).", "r²SCAN single point with band energies, 2 runs (56 atoms, 6 k-points): 33 s (bands at 5 k-points) and 51 s (bands at 33 k-points) on 16 vCPUs.", "PBE0 single point with band energies (56 atoms, 4 k-points, bands at 2 k-points): 3.0 min on 32 vCPUs (Intel Xeon).", "Together these used 7.0 vCPU-hours."]}}